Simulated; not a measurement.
{"formula": "Cs3K3MgF8", "space_group": "R-3m", "property": "spin–orbit splittings at the band edges", "method": {"name": "r²SCAN with spin–orbit coupling", "program": "dft", "known_error": "In our tests on 11 semiconductors with no atom heavier than tellurium, r²SCAN's split-off energies were typically 5% under the measured ones (in Carrier and Wei, arXiv:cond-mat/0403409), while its gaps are usually too narrow, and its spin splittings have had only one test against measurement (Sakano et al., arXiv:1205.3005)."}, "notes": ["The bands, and so the gap, were made self-consistent with spin–orbit coupling, with no atom moved.", "The crystal has an inversion, which with time reversal keeps every level twofold, so no band's spins are split.", "The remaining notes are on the crystal's structure and ground state.", "The gap of a halide in r²SCAN is typically 25 to 35% too narrow, by our tests."], "structure": {"cell": {"a": 7.591, "c": 19.936}, "sites": [["Cs", "9d", 0.5, 0, 0.5], ["K", "9e", 0.5, 0, 0], ["Mg", "3a", 0, 0, 0], ["F", "6c", 0, 0, 0.2624], ["F", "18h", 0.1293, 0.8707, 0.0578]], "relaxed_in": "r²SCAN", "starting_structure": "a calculated one from the Alexandria database"}, "values": {"r²SCAN_gap_without_the_coupling_eV": 5.44, "r²SCAN_gap_with_the_coupling_eV": 5.43, "valence_top_at": "Γ", "conduction_bottom_at": "Γ", "valence_spin_splitting_meV": 0, "valence_spin_splitting_coefficient_α_eV_Å": 0, "conduction_spin_splitting_meV": 0, "conduction_spin_splitting_coefficient_α_eV_Å": 0}, "ground_state": {"method": "r²SCAN", "program": "dft", "energy_above_hull_meV_per_atom": 64, "magnetic_order": "none"}, "notes_on_the_results": {"notes": ["Without the coupling, neither edge is a threefold level that lies clear of the other bands, so no split-off energy is given."]}, "run_times": {"this_property": ["r²SCAN+SOC single point with band energies (15 atoms, 3×3×3 k-mesh, with a search for the band edges over many further k-points): 12 s on 16 vCPUs (Intel Xeon)."]}}